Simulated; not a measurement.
{"formula": "C2H9BKN", "space_group": "P2_1/c", "property": "band gap under pressure", "method": {"name": "r²SCAN+rVV10, from cells of slightly less and more volume with the shape and atoms relaxed, at 0 K", "program": "dft", "known_error": "In our tests of r²SCAN on nine mostly stiff crystals without moments, the gap's dE/d ln V was on average 1.0 eV from the measured one and its dE/dP 7 meV per GPa, though a soft crystal's error per GPa can be many times that."}, "notes": ["Its molecules, chains or layers are only weakly bound to one another, so the modulus, and any slope per GPa, is rough.", "The remaining notes are on the crystal's structure and ground state.", "The gap in r²SCAN+rVV10 is typically 20 to 30% too narrow, by our tests."], "structure": {"cell": {"a": 10.645, "b": 5.347, "c": 9.373, "beta": 95.32}, "sites": [["K", "4e", 0.1387, 0.0264, 0.1841], ["B", "4e", 0.1524, 0.4984, 0.3454], ["C", "4e", 0.3493, 0.1884, 0.9624], ["C", "4e", 0.3632, 0.5868, 0.2664], ["N", "4e", 0.2856, 0.0976, 0.8294], ["H", "4e", 0.092, 0.1617, 0.905], ["H", "4e", 0.0971, 0.5396, 0.2257], ["H", "4e", 0.1509, 0.6958, 0.4172], ["H", "4e", 0.2925, 0.1671, 0.5081], ["H", "4e", 0.3201, 0.6427, 0.1606], ["H", "4e", 0.3679, 0.039, 0.0438], ["H", "4e", 0.377, 0.7578, 0.3333], ["H", "4e", 0.4413, 0.2296, 0.4459], ["H", "4e", 0.4572, 0.5125, 0.2519]], "relaxed_in": "r²SCAN+rVV10", "starting_structure": "a measured one from the Crystallography Open Database"}, "values": {"gap_slope_with_pressure_meV_per_GPa": 120, "gap_slope_with_log_volume_eV": -1.37, "least_direct_gap_slope_with_log_volume_eV": -1.62, "hydrostatic_bulk_modulus_GPa": 11.4}, "ground_state": {"method": "r²SCAN+rVV10", "program": "dft", "energy_above_hull_meV_per_atom": 138, "band_gap_eV": 4.05, "magnetic_order": "none"}, "notes_on_the_results": {"notes": ["With 2% less and more volume (steps of 0.02 in ln V), and the shape and atoms relaxed, the pressure changes by +0.25 and −0.21 GPa, which is a bulk modulus of 11.4 GPa. Each 1% of volume changes a by 0.40%, b by 0.39% and c by 0.22%, and the angles too.", "The r²SCAN+rVV10 gap changes by +27 meV when squeezed and by −28 meV when stretched, so dE/d ln V is −1.37 eV and dE/dP is 120.3 meV per GPa.", "The least direct gap changes by +32 meV when squeezed and by −33 meV when stretched, so its dE/d ln V is −1.62 eV and its dE/dP is 142.2 meV per GPa.", "The remaining notes are on the crystal's structure and ground state.", "Its volume ends 7% smaller than in the measured structure from which it began. The calculation leaves out thermal and zero-point expansion."]}, "run_times": {"this_property": ["r²SCAN+rVV10 relaxation in a fixed cell, 9 runs (56 atoms, 80 k-points): from 14 s (1 step) to 36 s (7 steps) on 16 vCPUs (AMD EPYC), summing to 3.9 min.", "r²SCAN+rVV10 single point with band energies, 3 runs (56 atoms): from 8 s (18 k-points, bands at 35 k-points) to 13 s (24 k-points, bands at 35 k-points) on 16 vCPUs (AMD EPYC), summing to 33 s.", "Together these used 71 vCPU-minutes."]}}